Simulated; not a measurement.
{"formula": "InCrTe2", "space_group": "P-3m1", "property": "altermagnetism and spin splitting", "method": {"name": "r²SCAN+rVV10", "program": "dft", "known_error": "Its classing of a given order agreed with a second analysis for all 137 antiferromagnets in our tests, so it is as sure as the calculated order and structure."}, "notes": ["The values leave out spin–orbit coupling.", "The remaining notes are on the crystal's structure and ground state.", "r²SCAN+rVV10 can give a metal moments that are too large, or that the real one lacks, and can choose the wrong order.", "r²SCAN puts the magnetic metals Cr, Fe and Co too low in energy beside many of their compounds, so this crystal's energy above the hull may be too high."], "structure": {"cell": {"a": 4.086, "c": 7.61}, "sites": [["In", "1a", 0, 0, 0], ["Cr", "1b", 0, 0, 0.5], ["Te", "2d", "1/3", "2/3", 0.3061]], "relaxed_in": "r²SCAN+rVV10", "starting_structure": "a guess, made by putting other elements into another crystal's structure, and relaxing or resizing it with learned potentials"}, "values": {"is_altermagnet": false, "largest_spin_moment_within_a_sphere_μB": 3.38}, "ground_state": {"method": "r²SCAN+rVV10", "program": "dft", "energy_above_hull_meV_per_atom": 63, "magnetic_order": "antiferromagnetic"}, "notes_on_the_results": {"notes": ["In the calculated order, spins are parallel out to 7.08 Å, and opposed in all of the Cr–Cr pairs at 7.61 Å and in none at 8.17 Å. The real crystal's pattern can be another.", "It isn't an altermagnet, since a translation takes one spin's atoms to the other's, which makes the two spins' bands the same at every k-point. None of the orders that were searched is one."]}}